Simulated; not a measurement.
{"formula": "RaCuCmS3", "space_group": "Cmcm", "property": "refractive index and optical absorption", "method": {"name": "r²SCAN+rVV10 by independent particles, moved to HSE06's gap, without excitons, local fields, phonons or spin–orbit coupling", "program": "dft", "known_error": "We have no test on magnets, and in our tests on 54 other crystals with direct gaps over 1.2 eV, it missed the refractive index measured below the gap by 3% on average."}, "notes": ["In a magnet one shift for all transitions is crude, and those within an ion's own shell, which colour many such crystals, are missing. If p, d or f levels of Cm form a band edge, spin–orbit coupling mixes them, which can brighten a weak or forbidden transition, though not one that parity forbids, and can shrink the spread between polarisations. r²SCAN+rVV10 misplaces the f levels of Cm, so the transitions from or to them are unreliable.", "Spin–orbit coupling, which is left out, narrows the band gap by an estimated 0.06 eV, and may move the onsets by as much.", "The onsets share the error of HSE06's gap. We have no test on such magnets, and in our tests on four magnetic dioxides of actinides HSE06 missed the measured gap by 0.3 eV on average.", "The remaining notes are on the crystal's structure and ground state.", "Nearly all the compounds of Cm and Ra from which the hull is built are copies of like elements' compounds, so a missing competing phase is likelier than usual.", "The gap in r²SCAN+rVV10 is typically 20 to 30% too narrow, by our tests.", "r²SCAN+rVV10 can choose the wrong magnetic order, or give one to a crystal that really has none."], "structure": {"cell": {"a": 4.073, "b": 13.756, "c": 10.397}, "sites": [["Ra", "4c", 0, 0.2581, 0.25], ["Cu", "4c", 0, 0.5348, 0.25], ["Cm", "4a", 0, 0, 0], ["S", "4c", 0, 0.939, 0.25], ["S", "8f", 0, 0.3687, 0.5652]], "relaxed_in": "r²SCAN+rVV10", "starting_structure": "a guess, made by putting other elements into another crystal's structure, with its cell estimated from like compounds, by learned potentials and a fit to DFT's volumes"}, "values": {"refractive_index_at_long_wavelengths": 2.47, "electronic_permittivity": 6.1, "refractive_index_at_589_nm": 2.63, "refractive_index_at_589_nm_by_polarisation": {"along a": 2.66, "along b": 2.54, "along c": 2.68}, "birefringence_at_long_wavelengths": 0.108, "birefringence_at_589_nm": 0.137, "abbe_number": null, "onset_of_direct_absorption_at_1_per_μm_eV": 2.82, "onset_above_band_gap_eV": 0.62, "onset_of_direct_absorption_at_10_per_μm_eV": 3.51, "direct_absorption_at_589_nm_per_μm": 0, "efficiency_of_an_ideal_solar_cell_0.5_μm_thick_by_direct_absorption_percent": 5.6}, "ground_state": {"method": "r²SCAN+rVV10", "program": "dft", "energy_above_hull_meV_per_atom": 0, "magnetic_order": "antiferromagnetic"}, "notes_on_the_results": {"notes": ["Every transition is moved up by 0.74 eV, which makes the least direct gap 2.41 eV, as in HSE06. The band gap in HSE06 is 2.20 eV, and without phonons nothing is absorbed between the two.", "The transition across r²SCAN+rVV10's least direct gap is forbidden or nearly so: its Kane energy 2|p|²/m is under 0.01 eV. The first transition at that point whose mean Kane energy is 1 eV or more lies 1.19 eV higher.", "Direct absorption that is under 1 per μm, but can still matter in a thick piece, begins at the least direct gap of 2.41 eV.", "Some polarisation reaches 1 per μm at 2.71 eV, and at 3.18 eV all of them do, a spread of 0.47 eV. By axis, it is first reached at 2.96 eV along a, 2.71 eV along b and 3.18 eV along c.", "Up to 9 eV, the mean ε₂, smoothed by 0.1 eV, has peaks of 5.6 at 3.9 eV, 7.6 at 4.7 eV and 7.4 at 8.1 eV.", "The mean index rises by 0.1469 from 656 to 486 nm, for an Abbe number of 11.1, which doesn't count, since the crystal absorbs at or near those wavelengths.", "Sunlight (AM1.5G) offers 10.7 mA/cm² above the band gap of 2.20 eV, of which a film 500 nm thick on a mirror, with no reflection at its front, absorbs 3.3 by direct transitions. With only the radiative loss of a perfect absorber with that gap, a film's efficiency would be 5.6%."]}, "run_times": {"this_property": ["HSE06 single point (24 atoms, 8 k-points, spin-polarised): 4.0 min on 32 vCPUs (Intel Xeon).", "r²SCAN+rVV10 single point with independent-particle optics, 2 runs (24 atoms, 72 k-points, spin-polarised): 82 s (1 k-point for the optics, 110 empty bands) and 75 min (175 empty bands, k·p interpolation between the k-points) on 16 vCPUs.", "Together these used 22 vCPU-hours."]}}